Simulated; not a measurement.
{"step": "CCHCHCHCC* → CCHCHCHC* + C*", "face": "Ru(0001)", "about": "Part of a network of reactions for the thermal atomic layer deposition of Ru on itself. The slab was cut from the crystal at rev-vdW-DF2's lattice (a = 2.711, c = 4.276 Å), and is 6.4 Å thick, with its lowest 50% of atoms held. In rev-vdW-DF2's tests of this slab with Cl, CO and an adatom, a finer k-mesh than the energies' moved an energy of adsorption by up to 0.01 eV (0.5%), a wider cell (where the site was the same) by 0.01 eV (0.6%), and more held layers by 0.07 eV (3.3%), where the percentages are of those energies' mean size.", "method": "Plane-wave PAW DFT in our DFT code. rev-vdW-DF2 made the structures and vibrations, from starts that learned potentials proposed, and r²SCAN+rVV10, optB88-vdW and RPBE are single points on those structures. optB88-vdW is close kin to rev-vdW-DF2, so their agreement shows little, and RPBE has no dispersion, so it binds large fragments too weakly. A star marks what is adsorbed. Each fragment is alone in its cell on a clean face, where a film that grows is crowded and rough. Energies are electronic, with no zero-point energy unless they say so. The slab is Ru64, with its lowest 32 atoms held, in a cell of 1.02 nm² by 25 Å, with a dipole correction. Its k-mesh is 2×2 shifted for structures and 3×3 shifted for energies, which are extrapolated from a Gaussian smearing of 0.2 eV. Each energy had a search for lower electronic states. rev-vdW-DF2's also tested for a magnet, and the other methods have spin only where it found one. Wavenumbers are with the slab held still, so by the reduced mass the stretch of a bond to one of its atoms is too low, by up to about half where that atom is much the lighter. Reactants and products are each at their lowest found, and apart, from runs that aren't among those timed here. Atoms count as bonded within 1.22 times the sum of their covalent radii plus 0.1 Å, and hollows of different stacking aren't told apart.", "search": "The learned potential PET-MAD began 18 scans and 40 guesses with the bonds half made, and refined the lowest, which it also tried at 24 other places. Another learned potential climbed from 32 copies of the lowest tops. DFT tried 2 of the lowest paths, and a lower one may exist. Moves between sites and conformers are taken to be faster than the step. One calculator jumped between all these structures, which is the likely cause of any warning on its trajectory's energy.", "known_errors": ["Against 15 barriers of small molecules on Ru, Rh, Ir and NiAl, derived from measurements (three are those of functionals that match molecular beams, one of them RPBE), the mean absolute error was 0.41 eV (46% of the mean size) in rev-vdW-DF2, 0.50 (55%) in r²SCAN+rVV10, 0.35 (39%) in optB88-vdW and 0.16 (18%) in RPBE. On average rev-vdW-DF2 put the 7 from the gas 0.56 eV (77%) too low, the 5 splittings on the surface 0.29 eV (31%) too low and the 3 recombinations 0.28 eV (22%) too high. In rev-vdW-DF2, 29 differences between them of over 0.2 eV (0.87 on average) were 58% off, and 86% had the right sign. So rev-vdW-DF2 missed our pass mark (0.2 eV and 25%, with differences under 50% off and 85% right in sign). RPBE met it. Trends between faces are barely tested. No measured case had a halogen, a precursor or a large ligand, or was on Mo or a silicide.", "A random 162 steps were searched again on PET-MAD alone, about three times as hard and from another seed. In rev-vdW-DF2 its top was over 0.1 eV lower (about 14% of a typical barrier) in 24, and that much higher in 11. Only 10 of the lower ones were converged saddles that lead to the products, and those were at most 0.5 eV lower.", "As a test of the program alone, VASP made r²SCAN+rVV10 single points on the same structures for 1099 steps of smaller fragments without spin. Its barriers differed from our DFT code's by a mean 0.004 eV (0.6% of their mean size), and by at most 0.03."], "outcome": "The top is a saddle that was converged on DFT's forces, with a negative curvature along its mode. DFT relaxations from its two sides gave the structures before and after it. Those could stop at 0.05 eV/Å, so either may be a shelf and no true minimum.", "top_above_the_reactants_eV": {"rev-vdW-DF2": 0.91, "r²SCAN+rVV10": 1.0, "optB88-vdW": 0.81, "RPBE": 0.65, "range": "0.35 eV, 42% of their mean size (0.19 eV without RPBE)"}, "reaction_energy_eV": {"rev-vdW-DF2": -0.71, "r²SCAN+rVV10": -0.85, "optB88-vdW": -0.72, "RPBE": -0.7, "range": "0.15 eV, 20% of their mean size (0.14 eV without RPBE)", "signs": "agree"}, "rates": {"about": "By transition-state theory, at kT/h over the highest in free energy of the top and the two sides, with no tunnelling, diffusion or count of equivalent paths. Where two fragments meet, a constant is per site, and is to be multiplied by both coverages. The adsorbate's atoms vibrate harmonically on a rigid slab, with imaginary modes and those under 50 cm⁻¹ raised to that, which understates the entropy of what is loosely bound.", "°C": [200, 300, 400], "forward": {"rev-vdW-DF2_zero_point_change_to_the_top_eV": -0.05, "rev-vdW-DF2_prefactor_over_the_top_at_300_°C_per_s": "1.2e+13", "log10_rate_constant_per_s": {"rev-vdW-DF2": [3.8, 5.5, 6.7], "r²SCAN+rVV10": [2.9, 4.7, 6.0], "optB88-vdW": [4.9, 6.4, 7.4], "RPBE": [6.6, 7.8, 8.6], "range": [3.7, 3.1, 2.6], "range_without_RPBE": [2.0, 1.7, 1.4]}}, "backward": {"rev-vdW-DF2_zero_point_change_to_the_top_eV": -0.04, "rev-vdW-DF2_prefactor_over_the_top_at_300_°C_per_s": "1.8e+13", "log10_rate_constant_per_s": {"rev-vdW-DF2": [-3.7, -0.6, 1.5], "r²SCAN+rVV10": [-6.0, -2.6, -0.2], "optB88-vdW": [-2.7, 0.1, 2.1], "RPBE": [-0.8, 1.7, 3.5], "range": [5.2, 4.3, 3.7], "range_without_RPBE": [3.3, 2.7, 2.3]}}}, "in_rev-vdW-DF2": {"apart": {"CCHCHCHCC*": "C to 3 Ru (×2); C to 2 Ru; C to 1 Ru (×2)", "C*": "C to 3 Ru", "CCHCHCHC*": "C to 3 Ru (×2); C to 1 Ru (×2)"}, "along_the_path": {"before": {"eV_against_the_top_on_the_structures_mesh": -0.7, "parting_C1–C2_Å": 1.45, "bonded": "C to 3 Ru (×3)"}, "top": {"eV_against_the_top_on_the_structures_mesh": 0.0, "parting_C1–C2_Å": 2.04, "bonded": "C to 3 Ru (×2); C to 2 Ru"}, "after": {"eV_against_the_top_on_the_structures_mesh": -1.24, "parting_C1–C2_Å": 2.91, "bonded": "C to 3 Ru (×3); C to 1 Ru (×2)"}}, "at_the_top": {"bonds_to_the_slab_Å": {"C1–Ru(s)": [1.94, 1.94, 1.97], "C2–Ru(s)": [1.96, 2.08], "C9–Ru(s)": [2.01, 2.04, 2.09]}, "own_bonds_Å": {"C2–C3": 1.39, "C3–H4": 1.09, "C3–C5": 1.41, "C5–H6": 1.09, "C5–C7": 1.4, "C7–H8": 1.09, "C7–C9": 1.41}, "bader_charge_e": -1.28, "bader_charges_e": {"C1": -0.59, "C2": -0.34, "C3": 0.02, "H4": 0.06, "C5": 0.0, "H6": 0.04, "C7": -0.01, "H8": 0.05, "C9": -0.49}, "work_function_eV": {"clean": 5.3, "with_it": 4.74}, "d_band_centre_of_the_bonded_atoms_when_clean_eV": -1.46, "largest_move_of_a_slab_atom_Å": 0.14, "wavenumbers_cm-1": "265i 94 188 222 342 348 376 449 462 499 528 550 575 693 809 824 930 1000 1143 1177 1222 1308 1431 1454 3043 3058 3079", "structure_Å": "C1 0.00 0.00 1.12; C2 -1.91 0.55 1.58; C3 -2.15 0.62 2.95; H4 -1.54 0.03 3.64; C5 -3.22 1.37 3.47; H6 -3.38 1.32 4.55; C7 -4.11 2.16 2.72; H8 -4.90 2.69 3.26; C9 -4.04 2.31 1.32; Ru(s) -1.46 -0.86 0.11; Ru(s) 1.39 -0.87 0.09; Ru(s) -0.03 1.63 0.08; Ru(s) -2.71 1.50 0.05; Ru(s) -4.09 3.92 0.08; Ru(s) -5.50 1.49 0.07"}}, "run_times": ["a search for a fragment's poses with the learned potential PET-MAD (73 atoms): 428 s on 16 vCPUs (AMD EPYC).", "a search for a step's saddles with the learned potential PET-MAD (73 atoms): 1,030 s on 16 vCPUs (AMD EPYC).", "rev-vdW-DF2 search for a saddle and its ends in our DFT code, with the learned potential PET-MAD choosing the steps (73 atoms): 517 s on 16 vCPUs (AMD EPYC).", "rev-vdW-DF2 relaxation of a slab in our DFT code (64 atoms): 29 s on 16 vCPUs (AMD EPYC).", "rev-vdW-DF2 single point on a slab in our DFT code, with a search for lower electronic states, 3 runs (64 to 73 atoms): 18 to 319 s each on 16 vCPUs (AMD EPYC).", "r²SCAN+rVV10 single point on a slab in our DFT code, with a search for lower electronic states, 2 runs (64 to 73 atoms): 115 to 192 s each on 16 vCPUs (AMD EPYC).", "optB88-vdW single point on a slab in our DFT code, with a search for lower electronic states, 2 runs (64 to 73 atoms): 35 to 64 s each on 16 vCPUs (AMD EPYC).", "RPBE single point on a slab in our DFT code, with a search for lower electronic states, 2 runs (64 to 73 atoms): 31 to 49 s each on 16 vCPUs (AMD EPYC).", "searches for saddles and their ends with a learned potential, and not DFT (73 atoms): 33 s on one shared H100.", "rev-vdW-DF2 force constants of an adsorbate by finite differences in our DFT code, 2 runs (73 atoms): 436 to 519 s each on 16 vCPUs (AMD EPYC)."]}